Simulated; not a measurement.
{"formula": "Os2B3", "space_group": "P6_3/mmc", "property": "plasma frequency and Fermi velocity", "method": {"name": "r²SCAN", "program": "The DFT code and BoltzTraP2 26.3.1", "known_error": "In our tests on 28 metals, its plasma frequencies missed the measured ones by 13% in the median and were mostly too high, most of all in the magnets Fe and FeSn, at 1.7 and 2.6 times the measured."}, "notes": ["BoltzTraP2 interpolated the bands from 1104 irreducible k-points. The sums over the Fermi surface are at 300 K, without spin–orbit coupling. The plasma frequency is Drude's, unscreened. All electrons are taken to have one mean free path λ, which isn't calculated. Correlations that make electrons heavier are left out."], "structure": {"cell": {"a": 2.928, "c": 12.87}, "sites": [["Os", "4f", "1/3", "2/3", 0.6399], ["B", "2c", "1/3", "2/3", 0.25], ["B", "4f", "1/3", "2/3", 0.031]], "relaxed_in": "r²SCAN", "starting_structure": "a calculated one from the Materials Project"}, "values": {"plasma_frequency_eV": 4.93, "rms_fermi_velocity_1e5_m_per_s": 7.28, "resistivity_times_mean_free_path_1e-16_ohm_m2": 15.8, "lowest_plasma_frequency_eV": 3.76, "highest_plasma_frequency_eV": 5.43, "resistivity_times_mean_free_path_along_best_axis_1e-16_ohm_m2": 13.5, "resistivity_times_mean_free_path_along_worst_axis_1e-16_ohm_m2": 23.6}, "ground_state": {"method": "r²SCAN", "program": "dft", "energy_above_hull_meV_per_atom": 0, "magnetic_order": "none"}, "notes_on_the_results": {"notes": ["The plasma frequency is 5.43 eV in the ab plane and 3.76 along c, with a root mean square of 4.93.", "The resistivity times λ is 13.5 × 10⁻¹⁶ Ω m² in the ab plane and 23.6 along c, with a harmonic mean of 15.8."]}, "run_times": {"this_property": ["r²SCAN single point with band energies, 2 runs (10 atoms, 507 k-points): 9 s (bands at 90 k-points) and 12 s (bands at 156 k-points) on 4 vCPUs (AMD EPYC).", "r²SCAN single point with band energies, 5 runs (10 atoms, 507 k-points): from 7 s (bands at 384 k-points) to 13 s (bands at 1,104 k-points) on 16 vCPUs (AMD EPYC), summing to 43 s.", "BoltzTraP2, band interpolation and Boltzmann transport, 4 runs (10 atoms): from 11 s (5 bands, 384 irreducible k-points) to 21 s (6 bands, 1,104 irreducible k-points) on 4 vCPUs (Intel Xeon), summing to 56 s.", "Together these used 17 vCPU-minutes."]}}